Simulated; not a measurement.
{"formula": "Ra6EuCl2F12", "space_group": "P-6", "property": "electric field gradients and quadrupole couplings", "method": {"name": "r²SCAN", "program": "dft", "known_error": "In our tests on 74 crystals, none a known magnet or with a U, 83 quadrupole couplings lay typically 10% from the measured ones, but small ones can be far off, and in four salts with nearly degenerate d orbitals Fe's Mössbauer splittings were mostly 1.6 to 3 times too large."}, "notes": ["The gradients are for atoms at rest. Vzz is the tensor's principal value of largest size. A coupling is the size of eQVzz/h, for the isotope's tabulated quadrupole moment Q (Stone, IAEA, INDC(NDS)-0833, 2021). A site's number counts its element's sites in the structure's order.", "Spin–orbit coupling is left out, which can move the gradients at and beside Eu. In our tests it moved some heavy elements' by next to nothing, and Bi's in Bi₂Se₃ by over half.", "We haven't compared a gradient at Eu with measurement, so the known error doesn't cover it.", "We haven't compared a gradient at Ra1 and Ra2 with measurement, so the known error doesn't cover it.", "The gradients are those of the magnetic state, whose order, uneven filling of the orbitals or slight distortion can give a site a gradient or an asymmetry that the structure's symmetry forbids. Where it makes a site's atoms differ, the largest is given. An NQR line leaves out the hyperfine field of that order, which would split it.", "The remaining notes are on the crystal's structure and ground state.", "Nearly all the compounds of Ra from which the hull is built are copies of like elements' compounds, so a missing competing phase is likelier than usual.", "r²SCAN can make the volume of a compound of divalent Eu 5% too small.", "r²SCAN puts europium's filled 4f states too high, so the real gap may be much wider than r²SCAN's.", "With spin–orbit coupling a gap in r²SCAN is usually too narrow, so it needn't be nearer the real one than the gap without.", "r²SCAN can choose the wrong magnetic order, or give one to a crystal that really has none."], "caution": "The crystal's structure or ground state is in some doubt; see the notes after the results.", "values": {"sites": {"Ra1": {"Vzz_1e21_V_per_m2": -12.8, "asymmetry": 0.52}, "Ra2": {"Vzz_1e21_V_per_m2": 14.2, "asymmetry": 0.56}, "Eu": {"Vzz_1e21_V_per_m2": 12.1, "asymmetry": 0.0, "isotope": "151Eu", "quadrupole_coupling_size_MHz": 265, "highest_NQR_line_MHz": 79.5}, "Cl1": {"Vzz_1e21_V_per_m2": 0.43, "asymmetry": 0.0, "Vzz_axis": "along c", "isotope": "35Cl", "quadrupole_coupling_size_MHz": 0.855, "highest_NQR_line_MHz": 0.428}, "Cl2": {"Vzz_1e21_V_per_m2": 0.32, "asymmetry": 0.0, "Vzz_axis": "along c", "isotope": "35Cl", "quadrupole_coupling_size_MHz": 0.633, "highest_NQR_line_MHz": 0.316}, "F1": {"Vzz_1e21_V_per_m2": 1.39, "asymmetry": 0.57}, "F2": {"Vzz_1e21_V_per_m2": 0.199, "asymmetry": 0.03}, "F3": {"Vzz_1e21_V_per_m2": 0.51, "asymmetry": 0.02}, "F4": {"Vzz_1e21_V_per_m2": -2.16, "asymmetry": 0.06}}}, "structure": {"cell": {"a": 10.816, "c": 4.267}, "sites": [["Ra", "3j", 0.4027, 0.1094, 0], ["Ra", "3k", 0.1109, 0.7146, 0.5], ["Eu", "1a", 0, 0, 0], ["Cl", "1c", "1/3", "2/3", 0], ["Cl", "1f", "2/3", "1/3", 0.5], ["F", "3j", 0.1173, 0.2554, 0], ["F", "3j", 0.4333, 0.3731, 0], ["F", "3k", 0.0506, 0.4339, 0.5], ["F", "3k", 0.2036, 0.1078, 0.5]], "relaxed_in": "r²SCAN", "starting_structure": "a guess, made by putting other elements into another crystal's structure, with its cell estimated from like compounds, by learned potentials and a fit to DFT's volumes"}, "ground_state": {"method": "r²SCAN", "program": "dft", "energy_above_hull_meV_per_atom": 16, "magnetic_order": "ferromagnetic", "kind_of_order_is_decided_in_this_method": false}, "notes_on_the_results": {"notes": ["By Löwdin's projections, Cl1's p orbital along the axis of Vzz holds 1.82 electrons, and the two across it 1.82 each on average; Cl2's p orbital along the axis of Vzz holds 1.81 electrons, and the two across it 1.82 each on average. These counts move charge from anions to cations, so they compare only between sites with like neighbours, and to about 0.03 electron. In our tests an imbalance of under 0.2 electron followed the gradient poorly.", "The remaining notes are on the crystal's structure and ground state.", "The magnetic order is undecided, since the lowest states are too close to rank with confidence."]}, "run_times": {"this_property": ["r²SCAN single point with electric field gradients (21 atoms, 144 k-points, spin-polarised): 46 s on 16 vCPUs (AMD EPYC).", "r²SCAN single point (21 atoms, 144 k-points, spin-polarised): 2.9 min on 16 vCPUs (Intel Xeon).", "Together these used 58 vCPU-minutes."]}}